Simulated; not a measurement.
{"formula": "Cs4OBr2", "space_group": "I4/mmm", "property": "effective masses", "method": {"name": "r²SCAN+rVV10 without spin–orbit coupling or phonons, as the bare bands' conductivity masses, averaged over each edge's carriers at 300 K", "program": "The DFT code and BoltzTraP2 26.3.1"}, "notes": ["A carrier's mass is the harmonic mean over directions.", "The distance to the next band is the least at one k-point, among the states within 0.1 eV of the edge.", "Values are capped at 50 mₑ. A heavier mass is only rough, and the interpolation's noise can make it far too light."], "caution": "Some of these results are doubtful; see the notes after them.", "structure": {"cell": {"a": 5.692, "c": 17.939}, "sites": [["Cs", "4c", 0, 0.5, 0], ["Cs", "4e", 0, 0, 0.1545], ["O", "2a", 0, 0, 0], ["Br", "4e", 0, 0, 0.3612]], "relaxed_in": "r²SCAN+rVV10", "starting_structure": "a calculated one, made by putting other elements into a structure from the Materials Project or the Crystallography Open Database and relaxing it with the learned potential PET-OMat"}, "values": {"electron_mass_mₑ": 0.43, "electron_masses_by_direction_mₑ": {"in the ab plane": 0.4, "along c": 0.49}, "electron_density_of_states_mass_mₑ": 0.42, "effective_density_of_conduction_states_at_300_K_per_cm3": 6.9e+18, "conduction_bottom_at": "Γ", "distance_to_the_next_conduction_band_eV": 0.95, "hole_mass_mₑ": 1.1, "hole_masses_by_direction_mₑ": {"in the ab plane": 0.73, "along c": "over 50"}, "hole_density_of_states_mass_mₑ": 6.1, "effective_density_of_valence_states_at_300_K_per_cm3": 3.8e+20, "valence_top_at": "Γ", "distance_to_the_next_valence_band_eV": 0.0}, "ground_state": {"method": "r²SCAN+rVV10", "program": "dft", "energy_above_hull_meV_per_atom": 54, "magnetic_order": "none"}, "notes_on_the_results": {"notes": ["Holes, whose edge lies at Γ: 0.73 mₑ in the ab plane and 2000 along c, with a harmonic mean of 1.09. Their density-of-states mass, with all bands and valleys, is 6.08 mₑ. Two bands meet at the edge, to within 5 meV.", "The gap of these bands, 0.88 eV, is well under HSE06's with spin–orbit coupling, 1.75, so their edges may be other states than the real ones, or have other shapes.", "The remaining notes are on the crystal's structure and ground state.", "At its size, the gap in r²SCAN+rVV10 is typically 20 to 40% too narrow, by our tests, and can be under half the real one."], "on_the_method": {"known_error": "These bands' gap is far from HSE06's, which our tests don't cover, and a light band's mass can then be off by a factor of two or more."}}, "run_times": {"this_property": ["r²SCAN+rVV10 single point with band energies, 2 runs (7 atoms, 72 k-points): 10 s (bands at 1 k-point) and 13 s (bands at 27 k-points) on 4 vCPUs (Intel Xeon).", "r²SCAN+rVV10 single point with band energies, 5 runs (7 atoms, 72 k-points): from 8 s (bands at 109 k-points) to 16 s (bands at 320 k-points) on 16 vCPUs (Intel Xeon), summing to 62 s.", "BoltzTraP2, band interpolation and Boltzmann transport (7 atoms, 3 bands, 606 irreducible k-points): 13 s on 4 vCPUs (AMD EPYC).", "Together these used 19 vCPU-minutes."]}}